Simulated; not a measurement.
{"molecule": "SbH2Ph", "what": "The cross section and rate for the ionisation of dihydrido(phenyl)antimony by electrons, with its polarisability, in the gas", "formula": "C6H7Sb", "ligands": {"Ph": "phenyl"}, "about": "Each species is calculated as one molecule in vacuum, in its lowest form found. Molecules are chosen to fill series, and some have never been made.", "series": ["The ions of MH2Ph, in the gas", "The ions of SbPhX2, in the gas", "The ions of SbH2X, in the gas"], "method": {"structure": "The lowest form found of the neutral, a singlet, from starts that the learned potential OrbMol-v2 proposed. It was relaxed in ωB97X-D3(BJ), in PySCF.", "cross_section": "The binary-encounter-Bethe (BEB) model of Kim and Rudd (Phys. Rev. A 50, 3954), a formula with no fitted constant, on the binding and kinetic energies of Hartree–Fock orbitals from PySCF 2.15.1. Those are in def2-TZVP. The level with the largest share (81%) of the orbital that ωB97X-D3(BJ)'s ion lacks is moved to ωB97M-V's vertical ionisation energy, as is any that lies above that, and the others keep Hartree–Fock's energies, which are often too deep. The rates depend strongly on those levels, so they're rougher than the peak. It's the total over all the ions that a collision gives, but leaves out excitation followed by autoionisation. Orbitals of like energies are listed together. Atoms beyond Ne have that basis uncontracted, and SBKJC core potentials, after Huo and Kim (Chem. Phys. Lett. 319, 576). Ionisation from those cores is left out.", "on_G₀W₀'s_levels": "The same sum, on ωB97X-D3(BJ)'s orbitals in that basis, with their binding energies from PySCF's G₀W₀ (density-fitted, by analytic continuation), and with no level moved. Each estimates a band of the photoelectron spectrum, without spin–orbit coupling, though beyond about 20 eV a real band often breaks up into satellites. Levels that DFT puts deeper than 40 eV only keep DFT's energies, and are marked so. A level's make-up is Löwdin's, in the free atoms' orbitals.", "dipole_and_polarisability": "ωB97M-V without its VV10 term, in PySCF, with all electrons in x2c-TZVPPall and diffuse functions. The polarisability is the electronic part alone, from the dipole in small static fields."}, "checks_against_measurements": ["On 13 measured peak cross sections of main-group molecules (etchants, CO2 and halides of Si, Ga, Ge and Sn), BEB on Hartree–Fock's levels is off by a mean of 1.54 Å² (20.6%), and it misses the limits that were set beforehand (20% in values, 50% in their differences, and 85% of those with the right sign). Its mean signed error is -9.8%, and its largest is 3.71 Å². Its differences between related molecules are 38% off, and 10 of the 11 that are clearly not zero have the right sign. On those 13, BEB on G₀W₀'s levels is off by 22.7%, and misses the limits too. On 7 more (alcohols, oxides of nitrogen and C2H2), which are too few to judge, the two are off by 12.5% and 20.6%, or 16.1% and 19.5% with a rough value for SiMe4.", "The rates, and the cross sections away from the peak, aren't checked.", "On 240 measured photoelectron bands up to 20 eV, of 50 small closed-shell molecules with no metal (matched in order), G₀W₀ is off by a mean of 0.24 eV (1.6%) and at most 1.0 eV, which passes the limit of 3% that was set beforehand. On 58 measured first bands of closed shells, many with heavy atoms, G₀W₀ is off by a mean of 0.15 eV (1.3%) and at most 0.5 eV, which passes the limit of 3% that was set beforehand. Radicals' aren't checked.", "On 16 measured polarisabilities (of hydrides, halides, three metallocenes and OsO4), ωB97M-V is off by a mean of 0.31 Å³ (3.6%), which passes the limit of 6% that was set beforehand, as do its trends. It had no case like this one, so this counts as unchecked."], "doubts": ["Some of these results are doubtful; see the notes after them."], "vertical_ionisation_energy_eV": {"ωB97M-V": 9.1, "PBE0-D3(BJ)": 8.89, "r²SCAN-D4": 8.77, "B2GP-PLYP-D3(BJ)": 9.04, "CCSD(T)": 9.26}, "Hartree–Fock_orbitals_[binding_eV,kinetic_eV,electrons]": [[9.2, 27.3, 4], [9.4, 14.9, 2, "moved to the ionisation energy"], [11.8, 27.9, 2], [12.5, 14.5, 2], [13.5, 37.3, 2], [13.9, 22.1, 2], [14.9, 32.8, 2], [16.0, 32.2, 2], [17.0, 36.1, 4], [18.7, 25.1, 2], [20.2, 17.2, 2], [22.5, 36.9, 4], [27.6, 41.9, 4], [31.3, 39.0, 2], [305.9, 435.9, 12]], "BEB_cross_section_Å²": {"10 eV": 0.488, "12 eV": 1.72, "15 eV": 3.98, "20 eV": 7.86, "30 eV": 13.3, "50 eV": 17.3, "70 eV": 17.9, "100 eV": 17.0, "200 eV": 13.1, "500 eV": 7.5, "1000 eV": 4.51}, "its_peak": {"eV": 66, "Å²": 17.9}, "BEB_rate_coefficient_for_Maxwellian_electrons_m³_per_s": {"kT = 2 eV": {"value": 8.2e-16, "with_the_methods'_highest_and_lowest_ionisation_energies": [7.8e-16, 9e-16]}, "kT = 3 eV": {"value": 5.5e-15, "with_the_methods'_highest_and_lowest_ionisation_energies": [5.4e-15, 5.9e-15]}, "kT = 5 eV": {"value": 3.1e-14, "with_the_methods'_highest_and_lowest_ionisation_energies": [3e-14, 3.2e-14]}, "kT = 10 eV": {"value": 1.4e-13, "with_the_methods'_highest_and_lowest_ionisation_energies": [1.4e-13, 1.4e-13]}}, "on_G₀W₀'s_levels": {"G₀W₀_levels_[binding_eV,kinetic_eV,electrons,make-up]": [[9.3, 16.6, 2, "60% Sb 5p"], [9.3, 29.3, 4, "92% C 2p"], [11.0, 28.4, 2, "48% C 2p, 25% Sb 5p"], [12.0, 14.7, 2, "50% H 1s, 35% Sb 5p"], [12.3, 38.0, 2, "69% C 2p, 30% H 1s"], [12.8, 23.8, 2, "88% C 2p"], [13.6, 33.0, 2, "63% C 2p, 25% H 1s"], [14.6, 33.0, 2, "72% C 2p, 25% H 1s"], [15.3, 36.9, 4, "70% C 2p"], [16.9, 26.0, 2, "50% C 2p, 29% H 1s"], [18.2, 21.8, 2, "36% C 2p, 29% Sb 5s"], [19.6, 30.7, 2, "42% C 2p, 24% C 2s"], [19.7, 39.3, 2, "51% C 2p, 30% C 2s"], [23.5, 42.4, 4, "59% C 2s, 28% C 2p"], [26.4, 39.6, 2, "72% C 2s"], [279.9, 435.4, 12, "99% C 1s", "DFT's"]], "BEB_cross_section_Å²": {"10 eV": 0.395, "12 eV": 1.65, "15 eV": 4.32, "20 eV": 8.81, "30 eV": 14.9, "50 eV": 19.2, "70 eV": 19.7, "100 eV": 18.7, "200 eV": 14.3, "500 eV": 8.16, "1000 eV": 4.89}, "its_peak": {"eV": 66, "Å²": 19.7}, "BEB_rate_coefficient_for_Maxwellian_electrons_m³_per_s": {"kT = 2 eV": 8.2e-16, "kT = 3 eV": 5.8e-15, "kT = 5 eV": 3.3e-14, "kT = 10 eV": 1.6e-13}, "agreement": "Its first level, at 9.26 eV, is 2% above ωB97M-V's vertical ionisation energy without its spin–orbit shift. Its peak is 10% above that on Hartree–Fock's levels, and its rate at kT = 3 eV is 6% above theirs."}, "in_ωB97M-V": {"dipole_moment_D": 0.77, "mean_polarisability_Å³": 17.0}, "atoms_in_ωB97X-D3(BJ)_Å": "Sb 0.000 0.000 0.000; H 1.520 -0.758 0.148; H -0.573 -0.770 1.408; C -1.417 -1.001 -2.517; C -1.958 -1.911 -3.431; C -1.887 -3.280 -3.173; C -1.276 -3.737 -2.001; C -0.737 -2.826 -1.092; C -0.802 -1.447 -1.342; H -1.480 0.072 -2.730; H -2.435 -1.549 -4.346; H -2.309 -3.995 -3.885; H -1.220 -4.810 -1.796; H -0.261 -3.194 -0.178", "notes_on_the_results": {"doubts": ["In CCSD(T), SbH2Ph⁺ at the neutral's structure slid away from the electronic state that it started in."]}, "run_times": ["ωB97X-D3(BJ) relaxations of a neutral species, with its vibrations, and its single points in four functionals and with spin–orbit coupling, and its ions at that structure, its Hartree–Fock orbitals and its dipole in small fields, in PySCF (14 atoms): 460 s on 8 vCPUs (AMD EPYC).", "ωB97X-D3(BJ) single points of a neutral and its cation, with the neutral's Hartree–Fock orbitals and G0W0 levels, in PySCF (14 atoms): 68 s on 8 vCPUs (Intel Xeon)."]}